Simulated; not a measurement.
{"formula": "Mn(SO4)2", "space_group": "C2/m", "property": "refractive index and optical absorption", "method": {"name": "r²SCAN+U+rVV10 by independent particles, moved to HSE06's gap, without excitons, local fields, phonons or spin–orbit coupling", "program": "dft", "known_error": "We have no test on magnets, and in our tests on 54 other crystals with direct gaps over 1.2 eV, it missed the refractive index measured below the gap by 3% on average."}, "notes": ["In a magnet one shift for all transitions is crude, and those within an ion's own shell, which colour many such crystals, are missing. Local fields would lower the index and the absorption most for light polarised perpendicular to its chains.", "The onsets share the error of HSE06's gap. In our tests on 44 magnetic insulators of 3d metals, HSE06 missed the measured gap, mostly an edge of absorption, by 0.7 eV on average, and was usually too wide.", "The remaining notes are on the crystal's structure and ground state.", "In our tests on oxides, the gap in r²SCAN with a U missed measured ones by 0.5 eV on average, and was about as often too wide as too narrow.", "r²SCAN+U+rVV10 can choose the wrong magnetic order, or give one to a crystal that really has none."], "caution": "The crystal's structure or ground state is in some doubt; see the notes after the results.", "structure": {"cell": {"a": 9.196, "b": 6.656, "c": 4.486, "beta": 98.91}, "sites": [["Mn", "2a", 0, 0, 0], ["S", "4i", 0.1954, 0, 0.6547], ["O", "4i", 0.1641, 0, 0.3171], ["O", "4i", 0.3498, 0, 0.7463], ["O", "8j", 0.1126, 0.1724, 0.777]], "relaxed_in": "r²SCAN+U+rVV10 (U = 1.7 eV on Mn)", "starting_structure": "a calculated one from the Alexandria database"}, "values": {"refractive_index_at_long_wavelengths": 1.96, "electronic_permittivity": 3.85, "refractive_index_at_589_nm": 2.09, "refractive_index_at_589_nm_by_polarisation": {"along b": 1.71, "at 30° from a": 2.2, "at 38° from c": 2.33}, "birefringence_at_long_wavelengths": 0.433, "birefringence_at_589_nm": 0.62, "abbe_number": 7.5, "onset_of_direct_absorption_at_1_per_μm_eV": 3.18, "onset_above_band_gap_eV": 0.07, "onset_of_direct_absorption_at_10_per_μm_eV": 3.18, "direct_absorption_at_589_nm_per_μm": 0, "efficiency_of_an_ideal_solar_cell_0.5_μm_thick_by_direct_absorption_percent": 2.8}, "ground_state": {"method": "r²SCAN+U+rVV10", "program": "dft", "energy_above_hull_meV_per_atom": 63, "magnetic_order": "antiferromagnetic"}, "notes_on_the_results": {"notes": ["Every transition is moved up by 1.13 eV, which makes the least direct gap 3.18 eV, as in HSE06. The band gap in HSE06 is 3.11 eV, and without phonons nothing is absorbed between the two.", "The transition across r²SCAN+U+rVV10's least direct gap is weak: its Kane energy 2|p|²/m is 0.43 eV, as a mean over polarisations. The first transition at that point whose mean Kane energy is 1 eV or more lies 2.75 eV higher. But absorption is strong just above that gap, so the transition across the least direct gap doesn't describe the edge.", "Some polarisation reaches 1 per μm at 3.18 eV, and at 3.58 eV all of them do, a spread of 0.40 eV. The first polarisation lies at 40° from c and the last at 22° from a, 81° apart.", "Up to 10 eV, the mean ε₂, smoothed, has 7 peaks, of which the lowest in energy and the most prominent are 5.1 at 3.3 eV, 3.8 at 3.9 eV, 2.7 at 4.7 eV and 3.3 at 6.3 eV.", "Sunlight (AM1.5G) offers 1.3 mA/cm² above the band gap of 3.11 eV, of which a film 500 nm thick on a mirror, with no reflection at its front, absorbs 1.1 by direct transitions. With only the radiative loss of a perfect absorber with that gap, a film's efficiency would be 2.8%.", "The remaining notes are on the crystal's structure and ground state.", "The crystal's relaxation moved far from the starting structure."]}, "run_times": {"this_property": ["HSE06 single point with band energies (22 atoms, 30 k-points, bands at 7 k-points, spin-polarised): 53 s on 16 vCPUs (AMD EPYC).", "r²SCAN+U+rVV10 single point with independent-particle optics, 2 runs (22 atoms, 144 k-points, spin-polarised): 41 s (1 k-point for the optics, 41 empty bands) and 9.2 min (71 empty bands) on 16 vCPUs (AMD EPYC).", "Together these used 2.9 vCPU-hours."]}}